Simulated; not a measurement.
{"formula": "V6Ga2Al", "space_group": "P-1", "property": "electric field gradients and quadrupole couplings", "method": {"name": "r²SCAN", "program": "dft", "known_error": "In our tests on 74 crystals, 83 quadrupole couplings of various elements lay typically 10% from the measured ones, and within 25% four times in five, though small ones can be far off."}, "notes": ["The gradients are for atoms at rest. Vzz is the tensor's principal value of largest size. A coupling is the size of eQVzz/h, for the isotope's tabulated quadrupole moment Q (Stone, IAEA, INDC(NDS)-0833, 2021). A site's number counts its element's sites in the structure's order."], "caution": "Some of these results are doubtful; see the notes after them.", "structure": {"cell": {"a": 2.584, "b": 6.643, "c": 7.345, "alpha": 101.58, "beta": 91.91, "gamma": 93.9}, "sites": [["V", "2i", 0.2415, 0.659, 0.1055], ["V", "2i", 0.3994, 0.994, 0.6699], ["V", "2i", 0.4488, 0.3416, 0.2273], ["Ga", "2i", 0.0547, 0.313, 0.5593], ["Al", "1a", 0, 0, 0]], "relaxed_in": "r²SCAN", "starting_structure": "a calculated one from the Alexandria database"}, "values": {"sites": {"V1": {"Vzz_1e21_V_per_m2": -2.6, "asymmetry": 0.99, "isotope": "51V", "quadrupole_coupling_size_MHz": 3.27, "highest_NQR_line_MHz": 0.628}, "V2": {"Vzz_1e21_V_per_m2": 1.74, "asymmetry": 0.59, "isotope": "51V", "quadrupole_coupling_size_MHz": 2.19, "highest_NQR_line_MHz": 0.451}, "V3": {"Vzz_1e21_V_per_m2": 4.62, "asymmetry": 0.81, "isotope": "51V", "quadrupole_coupling_size_MHz": 5.81, "highest_NQR_line_MHz": 1.16}, "Ga": {"Vzz_1e21_V_per_m2": -6.1, "asymmetry": 0.62, "isotope": "69Ga", "quadrupole_coupling_size_MHz": 25.2, "highest_NQR_line_MHz": 13.4}, "Al": {"Vzz_1e21_V_per_m2": -1.71, "asymmetry": 0.92, "Vzz_axis": "at 78° to its shortest bond (to Al)", "isotope": "27Al", "quadrupole_coupling_size_MHz": 6.07, "highest_NQR_line_MHz": 1.63}}}, "ground_state": {"method": "r²SCAN", "program": "dft", "energy_above_hull_meV_per_atom": 79, "magnetic_order": "none"}, "notes_on_the_results": {"notes": ["By Löwdin's projections, Al's p orbital along the axis of Vzz holds 0.97 electrons, and the two across it 0.85 each on average. These counts move charge from anions to cations, so they compare only between sites with like neighbours, and to about 0.03 electron. In our tests an imbalance of under 0.2 electron followed the gradient poorly.", "At V1, V2, V3 and Ga, a coarser mesh of k-points may change the gradient by up to a quarter, or by 0.04 × 10²¹ V/m² where it is small.", "Where the asymmetry is near 1, Vzz's sign and axis say little."]}, "run_times": {"this_property": ["r²SCAN single point with electric field gradients, 2 runs (9 atoms): 31 s (1,680 k-points) and 57 s (3,520 k-points) on 16 vCPUs (AMD EPYC).", "r²SCAN single point (9 atoms, 780 k-points): 28 s on 16 vCPUs (Intel Xeon).", "Together these used 31 vCPU-minutes."]}}